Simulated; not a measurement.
{"formula": "CrF3", "space_group": "P4/mbm", "property": "relaxed structure and formation energy", "method": {"name": "r²SCAN+U (U = 1 eV on Cr)", "program": "dft", "known_error": "On oxides and halides with a U in our tests, it missed measured formation enthalpies by 0.03 eV per atom and volumes by 1% on average. Its competing phases and elements may have used any of our builds. Put on one zero, their energies agreed within 0.13 meV per atom in nine of ten, but about one magnetic run in fifty ended in another state."}, "notes": ["A learned potential took the relaxation's first steps, and DFT finished it. No distortion of lower symmetry was looked for, except any that an order of spins or orbitals brings, so the crystal may be unstable against one.", "The hull is built from a list of measured and predicted phases of these elements, in the same method. Most of those were relaxed by a learned potential and then loosely by DFT, which in a few left the potential's cell as it was.", "The energies of the metals with a U, and of O₂, F₂ and Cl₂, each have a shift that is fitted to measured formation enthalpies.", "In our tests on fluorides of Cr and Co, the method favoured the metal's higher valence by about 0.2 eV per metal atom, which bears on the energy above the hull.", "A label such as F1 counts that element's sites, in the structure's order.", "The formation energy is relative to Cr's fitted energy and F₂'s fitted energy.", "Its gap is called direct or indirect in the zone of the magnetic cell, which is twice as large as the crystal's primitive cell and folds its bands.", "In our tests on five chlorides and bromides, the gap in r²SCAN with a U was up to 1.5 eV too narrow. We have tested no fluoride, whose gap may be several eV too narrow.", "r²SCAN+U can choose the wrong magnetic order, or give one to a crystal that really has none."], "values": {"formation_energy_eV_per_atom": -3.022, "energy_above_hull_meV_per_atom": 22, "band_gap_eV": 3.29, "gap_is_direct": true, "least_direct_gap_eV": 3.29, "density_g_per_cm3": 3.45, "volume_Å3_per_atom": 13.11, "magnetic_order": "antiferromagnetic", "kind_of_order_is_decided_in_this_method": true, "net_moment_μB_per_formula_unit": 0.0, "dimensions_of_bonding": 3, "is_polar": false, "nearest_neighbours_Å": {"Cr–F": 1.9}, "neighbours": {"Cr": "6 F (2 at 1.90 and 4 at 1.91 Å) [CrF₆ octahedron]", "F1": "2 Cr at 1.90 Å (180° apart)", "F2": "2 Cr at 1.91 Å (154° apart)"}, "shortest_distances_of_other_pairs_Å": {"Cr–Cr": 3.71}, "lowest_mixture_of_other_formulas": [{"formula": "Cr2F7", "space_group": "P2_1", "share_of_atoms": 0.562, "formation_energy_eV_per_atom": -2.795, "structure_is_by_analogy": true}, {"formula": "Cr2F5", "space_group": "C2/c", "share_of_atoms": 0.438, "formation_energy_eV_per_atom": -2.889, "structure_is_from": "the Materials Project"}], "energy_above_that_mixture_meV_per_atom": -186}, "measured": ["Measured on CrF3 (R-3c): density 3.8 g/cm³ (288 to 298 K).", "Measured on CrF3 (rhombohedral, R-3c): density 3.8 g/cm³.", "Measured on CrF3 (R-3c): formation enthalpy -2.8862 eV/atom (298 K).", "Measured on CrF3 (R-3c): formation enthalpy -2.875 eV/atom (298 K).", "Measured on CrF3 (hexagonal, R-3c): formation enthalpy -1159 kJ/mol (298 K)."], "structure": {"cell": {"a": 5.25, "c": 3.806}, "sites": [["Cr", "2a", 0, 0, 0], ["F", "2b", 0, 0, 0.5], ["F", "4g", 0.1914, 0.6914, 0]], "relaxed_in": "r²SCAN+U (U = 1 eV on Cr)", "before_relaxation": {"source": "a guess, made by putting other elements into another crystal's structure, and relaxing or resizing it with learned potentials", "space_group": "P4/mbm", "cell": {"a": 5.263, "c": 3.795}, "sites": [["Cr", "2a", 0, 0, 0], ["F", "2b", 0, 0, 0.5], ["F", "4g", 0.189, 0.689, 0]]}}, "notes_on_the_results": {"notes": ["Through its 6 F, Cr shares corners with 6 Cr (Cr–F–Cr 154 to 180°).", "The crystal lies 22 meV per atom above another structure of this formula, a measured one (COD 2102652) in space group R-3c. That structure has a formation energy of −3.044 eV per atom and 11.6 Å³ per atom, and is listed with 8 atoms in its primitive cell. On its own mesh of k-points, that structure's gap is 3.6 eV in r²SCAN+U (a full calculation may find another magnetic order, and a gap that differs by about 1 eV).", "The relaxed crystal is itself among the listed phases, one built by analogy.", "Occupations of the d shells' natural orbitals, out of 1 for each spin, with U = 1 eV on Cr: Cr, majority 0.97 × 3, 0.23, 0.22 and minority 0.19, 0.18, 0.09 × 3."]}, "run_times": {"relaxation_and_ground_state": ["The learned potential PET-OMat, first guess at the structure, which DFT may not use (8 atoms): 9 s on 4 vCPUs (AMD EPYC).", "r²SCAN+U single point, 14 runs: from 6 s (8 atoms, 90 k-points, light settings) to 13 s (16 atoms, 54 k-points, spin-polarised, light settings) on 4 vCPUs (AMD EPYC), summing to 1.9 min.", "r²SCAN+U single point (16 atoms, 245 k-points, spin-polarised): 7 s on 16 vCPUs (AMD EPYC).", "r²SCAN+U relaxation (8 atoms, 72 k-points, spin-polarised, 6 steps): 13 s on 4 vCPUs (AMD EPYC).", "r²SCAN+U relaxation (16 atoms, 75 k-points, spin-polarised, 6 steps): 8 s on 16 vCPUs (AMD EPYC).", "r²SCAN+U single point with band energies, 2 runs (16 atoms, 245 k-points, spin-polarised): 6 s (bands at 3 k-points) and 10 s (bands at 39 k-points) on 16 vCPUs (AMD EPYC).", "Together these used 17 vCPU-minutes."]}}